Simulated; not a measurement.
{"formula": "Rb5Ce2Br12", "space_group": "C2/m", "property": "plasma frequency and Fermi velocity", "method": {"name": "r²SCAN+U (U = 1 eV on Ce)", "program": "The DFT code and BoltzTraP2 26.3.1", "known_error": "In our tests on 28 metals, its plasma frequencies missed the measured ones by 13% in the median and were mostly too high, most of all in the magnets Fe and FeSn, at 1.7 and 2.6 times the measured."}, "notes": ["BoltzTraP2 interpolated the bands from 251 irreducible k-points. The sums over the Fermi surface are at 300 K, without spin–orbit coupling. The plasma frequency is Drude's, unscreened. All electrons are taken to have one mean free path λ, which isn't calculated. Correlations that make electrons heavier are left out.", "These figures depend on the U, and this method can leave a real Mott insulator metallic.", "These are the figures of the magnetic order that is given, and can change much with that order.", "Where Ce's 4f states lie at the Fermi level, their correlation can make the real velocity and plasma frequency far lower.", "The remaining notes are on the crystal's structure and ground state.", "r²SCAN+U can choose the wrong magnetic order, or give one to a crystal that really has none."], "caution": "Some of these results are doubtful; see the notes after them.", "values": {"plasma_frequency_eV": 0.13, "rms_fermi_velocity_1e5_m_per_s": 0.21, "resistivity_times_mean_free_path_1e-16_ohm_m2": 696, "lowest_plasma_frequency_eV": 0.01, "highest_plasma_frequency_eV": 0.22, "resistivity_times_mean_free_path_along_best_axis_1e-16_ohm_m2": 275, "resistivity_times_mean_free_path_along_worst_axis_1e-16_ohm_m2": null, "spin_polarisation_of_current_percent": 100}, "structure": {"cell": {"a": 16.633, "b": 10.667, "c": 8.509, "beta": 103.4}, "sites": [["Rb", "2a", 0, 0, 0], ["Rb", "4i", 0.2491, 0, 0.4913], ["Rb", "4i", 0.3631, 0, 0.9801], ["Ce", "4h", 0, 0.2499, 0.5], ["Br", "4i", 0.0808, 0, 0.6614], ["Br", "4i", 0.4633, 0, 0.6689], ["Br", "8j", 0.1039, 0.2003, 0.2736], ["Br", "8j", 0.1555, 0.3027, 0.7256]], "relaxed_in": "r²SCAN+U (U = 1 eV on Ce)", "starting_structure": "a calculated one from the Alexandria database"}, "ground_state": {"method": "r²SCAN+U", "program": "dft", "energy_above_hull_meV_per_atom": 87, "magnetic_order": "ferromagnetic", "kind_of_order_is_decided_in_this_method": false}, "notes_on_the_results": {"notes": ["The plasma frequency is 0.22 eV along b, 0.07 along c and 0.01 normal to the bc plane, with a root mean square of 0.13.", "The resistivity times λ is 275 × 10⁻¹⁶ Ω m² along b, 1500 along c and 42000 normal to the bc plane, with a harmonic mean of 696. A product of over 999 isn't given as a value, since it is only rough, and the k-mesh's noise can make it far too low.", "The mean plasma frequency is 0.13 eV for the majority spin and 0.00 eV for the minority spin, which add in squares. In these sums the two spins have 0.55 and 0.00 states per eV and atom. With one relaxation time, the current's spin polarisation is 100%, in favour of the majority spin.", "A plasma frequency under 0.2 eV may be mostly the k-mesh's noise.", "The remaining notes are on the crystal's structure and ground state.", "The magnetic order is undecided, since the lowest states are too close to rank with confidence.", "The crystal comes out as a metal with its U, which suits insulators: a U favours moments, and an order of charges or orbitals that would open a gap can be missed."]}, "run_times": {"this_property": ["r²SCAN+U single point with band energies, 5 runs (19 atoms, 144 k-points, spin-polarised): from 1.9 min (bands at 37 k-points) to 6.3 min (bands at 320 k-points) on 16 vCPUs (Intel Xeon), summing to 22 min.", "BoltzTraP2, band interpolation and Boltzmann transport, 3 runs (19 atoms, 5 bands): from 2 s (251 irreducible k-points) to 3 s (95 irreducible k-points) on 4 vCPUs, summing to 8 s.", "Together these used 5.9 vCPU-hours."]}}